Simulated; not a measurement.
{"material": "PbZrO₃/PbZr₀.₂₅Sn₀.₇₅O₃ on PrScO₃(001)", "family": "junctions of perovskite oxides", "design": {"substrate": "PrScO3", "face": "001", "first": "PbZrO3", "second": "PbZr0.25Sn0.75O3"}, "junction": "PbZrO₃/PbZr₀.₂₅Sn₀.₇₅O₃ on PrScO₃(001)", "structure": "perovskite", "substrate": "PrScO₃", "face": "(001)", "method": {"program": "dft", "version": "0.2.0 for most permittivities and relaxations of superlattices", "settings": "PAW at 520 eV. Each layer is relaxed in r²SCAN as a strained bulk crystal. Its band edges are those of a dielectric-dependent hybrid, which is PBE0 with its share of exact exchange set once to the inverse of the layer's electronic permittivity in r²SCAN. r²SCAN adds the shifts from a finer k-mesh and from spin–orbit coupling. The potentials at the atoms of an r²SCAN superlattice line up the two layers, whose middles are held while the interfaces relax, and the barriers are the mean of its two interfaces'."}, "check_against_measurements": {"summary": "The barrier for holes was compared with five measured junctions (Schafranek et al., 2011; Treske et al., 2015; Baniecki et al., 2017; Kim et al., 2019; Hoffmann et al., 2026), which are too few for a verdict. Two of the five are photoemission values that their authors think 0.3 and 0.4 eV too small, and two more junctions were left out since laboratories disagree. Its mean error was 0.58 eV in a value, more than the measured values' mean size of 0.34 eV, and 0.43 eV in a change between two junctions, which beats predicting no change (0.73 eV) only through one of the five. Two barriers calculated as 1.1 eV were measured as 0.16 and 0.30 eV, and one calculated as −0.54 eV as 0.15 eV. HSE06, which hadn't been chosen beforehand, did better on the same five, with 0.37 eV in a value and 0.16 eV in a change. The barrier for electrons did worse than predicting no change, with a mean error of 1.2 eV on six junctions, whose values were derived from valence offsets and gaps, or from tunnelling fits that their authors call underestimates (Kim et al., 2017 and 2019; Cho et al., 2021). Alloys and the gaps are unchecked.", "properties": {"barrier for holes": {"bar": "missed, with too few cases, an error in a change of 0.43 eV, against a bar of 0.35 and 0.73 for predicting no change, and an error in a value of 0.58 eV, against a bar of 0.17", "least_change_taken_as_resolved": "0.75 eV"}}, "failed": {"barrier for electrons": "an error in a change of 0.83 eV, against a bar of 0.13 and 0.27 for predicting no change"}}, "warnings": "An alloy is one small ordered cell, the interfaces are undoped, and the atoms don't vibrate. Whether a layer could be grown, or would relax its strain, separate or take another structure, is untested. Each bulk layer keeps a centre of inversion, so a ferroelectric is calculated unpolarised. The superlattice's free planes can polarise. In five junctions with a titanate, barring their moves in the plane changed the r²SCAN line-up by up to 0.05 eV. Relaxed in the DFT code's r²SCAN, eleven alloys' lattice constants lay from 0.1% below to 0.8% above the interpolated ones, so an alloy's strains can be out by that much. Two B cations in equal amounts are in rock-salt order, whose gap may be far from a random alloy's. The layers share an AO plane at one interface and a BO₂ plane at the other, and the barriers are the mean of the two. Those planes leave no charge even where the cations' valences differ, so any electron gas is left out.", "definitions": "The barrier for electrons is the second layer's conduction edge less the first's, and that for holes is the first's valence edge less the second's. Of the four methods, the last is the result, and the only one that the check against measurements speaks of. The substrate only sets the lattice in the plane. Strain is positive under tension, against a lattice that in an alloy is interpolated linearly between calculated ones.", "barriers_from_the_first_layer_into_the_second_eV": {"r²SCAN": {"electrons": -0.387, "holes": 0.297}, "HSE06": {"electrons": -0.406, "holes": 0.364}, "dielectric-dependent hybrid": {"electrons": -0.375, "holes": 0.382}, "that hybrid with spin–orbit coupling": {"electrons": -0.352, "holes": 0.386}}, "calculated_alignment": "staggered (type II)", "layers": [{"material": "PbZrO₃", "is_an_ordered_model_of_an_alloy": false, "strains_along_the_cell_vectors_in_the_plane_percent": [-2.36, -2.36], "principal_strains_in_the_plane_percent": [-2.36, -2.36], "strain_along_the_growth_percent": 2.26, "mean_bonds_A": {"Zr–O": 2.095}, "mean_B_O_B_angles_degrees": {"in the plane": 153.8, "across the plane": 161.7}, "electronic_permittivity_r2scan": 5.95, "share_of_exact_exchange": 0.168, "orbitals_of_the_edges_r2scan": {"valence": {"O 2p": 0.754, "Pb 6s": 0.237}, "conduction": {"O 2s": 0.146, "O 2p": 0.086, "Zr 4s": 0.011, "Zr 5s": 0.011, "Zr 4d": 0.055, "Pb 6p": 0.689}}, "gap_eV": {"r²SCAN": 3.033, "HSE06": 3.592, "dielectric-dependent hybrid": 3.719, "that hybrid with spin–orbit coupling": 3.365}, "structure_before_relaxing_A": {"symbols": ["O", "O", "O", "O", "O", "O", "O", "O", "O", "O", "O", "O", "Zr", "Zr", "Zr", "Zr", "Pb", "Pb", "Pb", "Pb"], "cell": [[5.708, 0.0, 0.0], [0.0, 5.708, 0.0], [0.0, 0.0, 8.386347]], "positions": [[1.2843, 1.5697, -0.209671], [4.1383, 1.2843, 0.209671], [1.5697, 4.4237, -0.209671], [4.4237, 4.1383, 0.209671], [0.285383, 0.0, 2.096587], [2.568617, 2.854, 2.096587], [1.2843, 1.5697, 4.402845], [4.1383, 1.2843, 3.983502], [1.5697, 4.4237, 4.402845], [4.4237, 4.1383, 3.983502], [-0.285383, 0.0, 6.289761], [3.139383, 2.854, 6.289761], [0.0, 0.0, 0.0], [2.854, 2.854, 0.0], [0.0, 0.0, 4.193174], [2.854, 2.854, 4.193174], [2.854, 0.0, 2.096587], [0.0, 2.854, 2.096587], [2.854, 0.0, 6.289761], [0.0, 2.854, 6.289761]]}, "structure_after_relaxing_A": {"symbols": ["O", "O", "O", "O", "O", "O", "O", "O", "O", "O", "O", "O", "Zr", "Zr", "Zr", "Zr", "Pb", "Pb", "Pb", "Pb"], "cell": [[5.708, 0.0, 0.0], [0.0, 5.708, 0.0], [0.0, 0.0, 8.453505]], "positions": [[1.137531, 1.714805, 8.220663], [3.991531, 1.139195, 0.232841], [1.716469, 4.568805, 8.220663], [4.570469, 3.993195, 0.232841], [0.337123, 0.049406, 2.113376], [2.516877, 2.903406, 2.113376], [1.137531, 1.714805, 4.459594], [3.991531, 1.139195, 3.993911], [1.716469, 4.568805, 4.459594], [4.570469, 3.993195, 3.993911], [5.370877, -0.049406, 6.340128], [3.191123, 2.804594, 6.340128], [0.0, -0.0, -0.0], [2.854, 2.854, -0.0], [0.0, -0.0, 4.226752], [2.854, 2.854, 4.226752], [2.835691, -0.102334, 2.113376], [0.018309, 2.751666, 2.113376], [2.872309, 0.102334, 6.340128], [-0.018309, 2.956334, 6.340128]]}}, {"material": "PbZr₀.₂₅Sn₀.₇₅O₃", "is_an_ordered_model_of_an_alloy": true, "strains_along_the_cell_vectors_in_the_plane_percent": [-1.26, -1.26], "principal_strains_in_the_plane_percent": [-1.26, -1.26], "strain_along_the_growth_percent": 1.56, "mean_bonds_A": {"Zr–O": 2.086, "Sn–O": 2.062}, "mean_B_O_B_angles_degrees": {"in the plane": 158.4, "across the plane": 164.6}, "electronic_permittivity_r2scan": 5.61, "share_of_exact_exchange": 0.178, "orbitals_of_the_edges_r2scan": {"valence": {"O 2s": 0.006, "O 2p": 0.711, "Sn 5p": 0.009, "Pb 6s": 0.262, "Pb 6p": 0.009}, "conduction": {"O 2s": 0.137, "O 2p": 0.062, "Zr 4d": 0.016, "Pb 6p": 0.779}}, "gap_eV": {"r²SCAN": 2.943, "HSE06": 3.551, "dielectric-dependent hybrid": 3.726, "that hybrid with spin–orbit coupling": 3.399}, "structure_before_relaxing_A": {"symbols": ["O", "O", "O", "O", "O", "O", "O", "O", "O", "O", "O", "O", "Zr", "Sn", "Sn", "Sn", "Pb", "Pb", "Pb", "Pb"], "cell": [[5.708, 0.0, 0.0], [0.0, 5.708, 0.0], [0.0, 0.0, 8.237571]], "positions": [[1.2843, 1.5697, -0.205954], [4.1383, 1.2843, 0.205954], [1.5697, 4.4237, -0.205954], [4.4237, 4.1383, 0.205954], [0.28538, 0.0, 2.059393], [2.56862, 2.854, 2.059393], [1.5697, 1.2843, 4.324739], [4.4237, 1.5697, 3.912832], [1.2843, 4.1383, 4.324739], [4.1383, 4.4237, 3.912832], [-0.28538, 0.0, 6.178178], [3.13938, 2.854, 6.178178], [0.0, 0.0, 0.0], [2.854, 2.854, 0.0], [0.0, 0.0, 4.118785], [2.854, 2.854, 4.118785], [2.854, 0.0, 2.059393], [0.0, 2.854, 2.059393], [2.854, 0.0, 6.178178], [0.0, 2.854, 6.178178]]}, "structure_after_relaxing_A": {"symbols": ["O", "O", "O", "O", "O", "O", "O", "O", "O", "O", "O", "O", "Zr", "Sn", "Sn", "Sn", "Pb", "Pb", "Pb", "Pb"], "cell": [[5.708, 0.0, 0.0], [0.0, 5.708, 0.0], [0.044798, -0.041762, 8.30224]], "positions": [[1.261416, 1.621124, 8.110798], [4.024884, 1.199398, -0.001272], [1.727914, 4.46684, 8.303512], [4.491381, 4.045114, 0.191442], [0.193838, 0.163784, 2.105381], [2.645431, 2.623985, 2.092974], [1.714132, 1.145832, 4.358616], [4.584819, 1.69099, 4.148922], [1.167979, 3.975248, 4.153318], [4.038666, 4.520406, 3.943624], [5.55896, -0.205546, 6.196858], [3.107367, 3.042253, 6.209265], [0.0, -0.0, 0.0], [2.854, 2.854, 0.0], [0.022399, -0.020881, 4.15112], [2.876399, 2.833119, 4.15112], [2.811465, 0.059283, 2.057892], [0.074515, 2.803512, 2.123791], [2.941333, -0.101045, 6.244347], [-0.029718, 2.862726, 6.178449]]}}], "superlattice": {"thicknesses_A": {"PbZr₀.₂₅Sn₀.₇₅O₃": 22.8, "PbZrO₃": 27.5}, "atoms_held": [1, 3, 6, 8, 11, 14, 17, 20, 23, 26, 29, 31, 34, 36, 39, 42, 45, 48, 51, 53, 56, 59, 63, 66, 70, 73, 76, 79, 82, 85, 89, 92, 95, 98, 102, 105, 108, 111, 115, 118], "structure_before_relaxing_A": {"symbols": ["O", "O", "O", "O", "O", "O", "O", "O", "O", "O", "O", "O", "O", "O", "O", "O", "O", "O", "O", "O", "O", "O", "O", "O", "O", "O", "O", "O", "O", "O", "O", "O", "O", "Zr", "Zr", "Zr", "Sn", "Sn", "Sn", "Sn", "Sn", "Sn", "Sn", "Sn", "Pb", "Pb", "Pb", "Pb", "Pb", "Pb", "Pb", "Pb", "Pb", "Pb", "Pb", "O", "O", "O", "O", "O", "O", "O", "O", "O", "O", "O", "O", "O", "O", "O", "O", "O", "O", "O", "O", "O", "O", "O", "O", "O", "O", "O", "O", "O", "O", "O", "O", "O", "O", "O", "O", "O", "O", "O", "Zr", "Zr", "Zr", "Zr", "Zr", "Zr", "Zr", "Zr", "Zr", "Zr", "Zr", "Zr", "Zr", "Pb", "Pb", "Pb", "Pb", "Pb", "Pb", "Pb", "Pb", "Pb", "Pb", "Pb", "Pb", "Pb"], "cell": [[5.708, 0.0, 0.0], [0.0, 5.708, 0.0], [0.123194, -0.114846, 50.305051]], "positions": [[1.339813, 1.54804, 50.113609], [1.261416, 1.621124, 8.110798], [1.306214, 1.579362, 16.413038], [4.069682, 1.157636, 8.300968], [4.11448, 1.115874, 16.603208], [1.683116, 4.508602, 0.001272], [1.727914, 4.46684, 8.303512], [1.772712, 4.425078, 16.605752], [4.536179, 4.003352, 8.493682], [4.580977, 3.96159, 16.795922], [0.193838, 0.163784, 2.105381], [0.238636, 0.122022, 10.407621], [0.283434, 0.08026, 18.709861], [2.645431, 2.623985, 2.092974], [2.690229, 2.582223, 10.395214], [2.735027, 2.540461, 18.697454], [1.714132, 1.145832, 4.358616], [1.75893, 1.10407, 12.660856], [1.803728, 1.062308, 20.963096], [4.584819, 1.69099, 4.148922], [4.629617, 1.649228, 12.451162], [4.674415, 1.607466, 20.753402], [1.167979, 3.975248, 4.153318], [1.212777, 3.933486, 12.455558], [1.257575, 3.891724, 20.757798], [4.038666, 4.520406, 3.943624], [4.083464, 4.478644, 12.245864], [4.128262, 4.436882, 20.548104], [5.55896, 5.502454, 6.196858], [5.603758, 5.460692, 14.499098], [3.107367, 3.042253, 6.209265], [3.152165, 3.000491, 14.511505], [3.196963, 2.958729, 22.813745], [0.0, 0.0, 0.0], [0.044798, 5.666238, 8.30224], [0.089596, 5.624476, 16.60448], [2.898798, 2.812238, 8.30224], [2.943596, 2.770476, 16.60448], [0.022399, 5.687119, 4.15112], [0.067197, 5.645357, 12.45336], [0.111995, 5.603595, 20.7556], [2.876399, 2.833119, 4.15112], [2.921197, 2.791357, 12.45336], [2.965995, 2.749595, 20.7556], [2.811465, 0.059283, 2.057892], [2.856263, 0.017521, 10.360132], [2.901061, -0.024241, 18.662372], [0.074515, 2.803512, 2.123791], [0.119313, 2.76175, 10.426031], [0.164111, 2.719988, 18.728271], [2.941333, 5.606955, 6.244347], [2.986131, 5.565193, 14.546587], [5.678282, 2.862726, 6.178449], [5.72308, 2.820964, 14.480689], [0.059878, 2.779202, 22.782929], [1.260726, 1.59996, 24.711695], [1.260726, 1.59996, 33.1652], [1.260726, 1.59996, 41.618705], [4.114725, 1.02435, 25.177378], [4.114725, 1.02435, 33.630883], [4.114725, 1.02435, 42.084388], [3.991531, 1.139195, 0.232841], [1.839664, 4.45396, 24.711695], [1.839663, 4.45396, 33.1652], [1.839663, 4.45396, 41.618705], [4.693664, 3.878349, 25.177378], [4.693664, 3.878349, 33.630883], [4.693664, 3.878349, 42.084388], [4.570469, 3.993195, 0.232841], [0.460318, 5.64256, 27.057913], [0.460318, -0.065439, 35.511418], [0.460318, -0.065439, 43.964923], [2.640072, 2.78856, 27.057913], [2.640072, 2.78856, 35.511418], [2.640072, 2.78856, 43.964923], [1.260726, 1.59996, 29.404131], [1.260726, 1.59996, 37.857636], [1.260726, 1.59996, 46.311141], [4.114725, 1.024349, 28.938448], [4.114725, 1.024349, 37.391953], [4.114725, 1.02435, 45.845458], [1.839663, 4.453959, 29.404131], [1.839663, 4.453959, 37.857636], [1.839663, 4.453959, 46.311141], [4.693664, 3.878349, 28.938448], [4.693664, 3.878349, 37.391953], [4.693664, 3.878349, 45.845458], [5.494072, 5.543748, 22.83116], [5.494072, 5.543748, 31.284665], [5.494072, 5.543748, 39.73817], [5.494072, 5.543748, 48.191675], [3.314317, 2.689748, 31.284665], [3.314317, 2.689748, 39.73817], [3.314317, 2.689748, 48.191675], [0.123195, 5.593154, 24.944537], [0.123195, 5.593155, 33.398042], [0.123195, 5.593155, 41.851547], [2.977194, 2.739154, 24.944537], [2.977194, 2.739154, 33.398042], [2.977194, 2.739154, 41.851547], [2.854, 2.854, 0.0], [0.123195, 5.593155, 29.171289], [0.123195, 5.593155, 37.624794], [0.123195, 5.593155, 46.078299], [2.977194, 2.739154, 29.171289], [2.977194, 2.739154, 37.624794], [2.977194, 2.739154, 46.078299], [2.958885, 5.490821, 27.057913], [2.958885, 5.490821, 35.511418], [2.958886, 5.490821, 43.964923], [0.141504, 2.63682, 27.057913], [0.141504, 2.63682, 35.511418], [0.141504, 2.63682, 43.964923], [2.995503, -0.012511, 22.83116], [2.995503, -0.012511, 31.284665], [2.995504, -0.012511, 39.73817], [2.995504, -0.012511, 48.191675], [0.104886, 2.841488, 31.284665], [0.104886, 2.841488, 39.73817], [5.812886, 2.841488, 48.191675]]}, "structure_after_relaxing_A": {"symbols": ["O", "O", "O", "O", "O", "O", "O", "O", "O", "O", "O", "O", "O", "O", "O", "O", "O", "O", "O", "O", "O", "O", "O", "O", "O", "O", "O", "O", "O", "O", "O", "O", "O", "Zr", "Zr", "Zr", "Sn", "Sn", "Sn", "Sn", "Sn", "Sn", "Sn", "Sn", "Pb", "Pb", "Pb", "Pb", "Pb", "Pb", "Pb", "Pb", "Pb", "Pb", "Pb", "O", "O", "O", "O", "O", "O", "O", "O", "O", "O", "O", "O", "O", "O", "O", "O", "O", "O", "O", "O", "O", "O", "O", "O", "O", "O", "O", "O", "O", "O", "O", "O", "O", "O", "O", "O", "O", "O", "O", "Zr", "Zr", "Zr", "Zr", "Zr", "Zr", "Zr", "Zr", "Zr", "Zr", "Zr", "Zr", "Zr", "Pb", "Pb", "Pb", "Pb", "Pb", "Pb", "Pb", "Pb", "Pb", "Pb", "Pb", "Pb", "Pb"], "cell": [[5.708, 0.0, 0.0], [0.0, 5.708, 0.0], [0.123194, -0.114846, 50.305051]], "positions": [[1.255567, 1.61591, 50.074476], [1.261416, 1.621124, 8.110798], [1.304922, 1.582825, 16.416562], [4.069682, 1.157636, 8.300968], [4.114009, 1.11878, 16.613603], [1.730945, 4.587478, -0.111292], [1.727914, 4.46684, 8.303512], [1.776871, 4.431942, 16.599881], [4.536179, 4.003352, 8.493682], [4.580526, 3.96408, 16.797311], [0.22972, 0.129012, 2.10334], [0.238636, 0.122022, 10.407621], [0.291404, 0.071265, 18.711229], [2.650688, 2.684769, 2.107652], [2.690229, 2.582223, 10.395214], [2.723892, 2.558493, 18.699102], [1.704241, 1.152742, 4.375118], [1.75893, 1.10407, 12.660856], [1.783674, 1.081624, 20.969571], [4.570672, 1.673885, 4.134025], [4.629617, 1.649228, 12.451162], [4.669581, 1.60833, 20.717259], [1.170149, 3.97873, 4.192381], [1.212777, 3.933486, 12.455558], [1.265715, 3.910349, 20.78901], [4.059323, 4.500996, 3.943926], [4.083464, 4.478644, 12.245864], [4.129303, 4.439303, 20.553083], [5.550545, 5.510796, 6.202241], [5.603758, 5.460692, 14.499098], [3.11247, 3.034432, 6.214311], [3.152165, 3.000491, 14.511505], [3.185576, 2.887277, 22.814427], [-0.007355, 0.018696, -0.015059], [0.044798, 5.666238, 8.30224], [0.089965, 5.625604, 16.607144], [2.898798, 2.812238, 8.30224], [2.942599, 2.773657, 16.605327], [0.026706, 5.686166, 4.155067], [0.067197, 5.645357, 12.45336], [0.105826, 5.608502, 20.762301], [2.870818, 2.83296, 4.16151], [2.921197, 2.791357, 12.45336], [2.968819, 2.754312, 20.756045], [2.809059, 0.057986, 2.077583], [2.856263, 0.017521, 10.360132], [2.900105, -0.022155, 18.661109], [0.05191, 2.821095, 2.152261], [0.119313, 2.76175, 10.426031], [0.164026, 2.721434, 18.729827], [2.943454, 5.609031, 6.250863], [2.986131, 5.565193, 14.546587], [5.678847, 2.860401, 6.182899], [5.72308, 2.820964, 14.480689], [0.077923, 2.768884, 22.775638], [1.244834, 1.606669, 24.747307], [1.260726, 1.59996, 33.1652], [1.260653, 1.60162, 41.615596], [4.100322, 0.9963, 25.048178], [4.114725, 1.02435, 33.630883], [4.113786, 1.023661, 42.076714], [3.956536, 1.105356, 0.111597], [1.876059, 4.479951, 24.817435], [1.839663, 4.45396, 33.1652], [1.840518, 4.455125, 41.623883], [4.706431, 3.853992, 25.145387], [4.693664, 3.878349, 33.630883], [4.695536, 3.878232, 42.080664], [4.589469, 3.981995, 0.173264], [0.428066, 5.649654, 27.048693], [0.460318, -0.065439, 35.511418], [0.450313, -0.055834, 43.959774], [2.674407, 2.767111, 27.045728], [2.640072, 2.78856, 35.511418], [2.651654, 2.772884, 43.959974], [1.262171, 1.598922, 29.394211], [1.260726, 1.59996, 37.857636], [1.257228, 1.602717, 46.29586], [4.110541, 1.01483, 28.964438], [4.114725, 1.024349, 37.391953], [4.107424, 1.017285, 45.874735], [1.84597, 4.455041, 29.367959], [1.839663, 4.453959, 37.857636], [1.841145, 4.455458, 46.276093], [4.702133, 3.869703, 28.943672], [4.693664, 3.878349, 37.391953], [4.693955, 3.876083, 45.843591], [5.604118, 5.467818, 22.817926], [5.503113, 5.537594, 31.282422], [5.494072, 5.543748, 39.73817], [5.525249, 5.536784, 48.18586], [3.306542, 2.697675, 31.282144], [3.314317, 2.689748, 39.73817], [3.286546, 2.68622, 48.189189], [0.13472, 5.572709, 24.940412], [0.123195, 5.593155, 33.398042], [0.122741, 5.594681, 41.846966], [2.967613, 2.715194, 24.935196], [2.977194, 2.739154, 33.398042], [2.978914, 2.740179, 41.847285], [2.869028, 2.877432, -0.010051], [0.117922, 5.594817, 29.171458], [0.123195, 5.593155, 37.624794], [0.129942, 5.590891, 46.068133], [2.987261, 2.733958, 29.170956], [2.977194, 2.739154, 37.624794], [2.970818, 2.7457, 46.066294], [2.937347, 5.472742, 27.033763], [2.958885, 5.490821, 35.511418], [2.959429, 5.501509, 43.968082], [0.160224, 2.642603, 27.042955], [0.141504, 2.63682, 35.511418], [0.142826, 2.639535, 43.961506], [3.029746, -0.172264, 22.8364], [2.99585, -0.01906, 31.272272], [2.995504, -0.012511, 39.73817], [3.022822, 0.026754, 48.197883], [0.107686, 2.839216, 31.279391], [0.104886, 2.841488, 39.73817], [5.803107, 2.8375, 48.191367]]}}, "run_times": ["r²SCAN relaxation of a strained layer in the DFT code, 4 runs (20 atoms): 26 to 70 s each on 16 vCPUs (AMD EPYC, Intel Xeon).", "r²SCAN bands and permittivity of a strained layer in the DFT code, 2 runs (20 atoms): 63 to 159 s each on 16 vCPUs (AMD EPYC).", "r²SCAN, HSE06, dielectric-dependent hybrid and spin–orbit levels of a strained layer in the DFT code, 2 runs (20 atoms): 204 to 248 s each on 16 vCPUs (AMD EPYC).", "r²SCAN relaxation of the superlattice (120 atoms): 322 s on 16 vCPUs (Intel Xeon)."]}